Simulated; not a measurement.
{"series": "Loss of a proton from Hf(IV) with 1 × silicate, at a net charge of q", "what_changes": "the net charge q, by protons", "about": "These values are gathered from the members' own records, and the series may have further members that aren't given here. A pair of members is compared in the methods that have both. The methods disagree on it if two put it in opposite orders, each by more than any stated margin, and it's otherwise too close to tell if one is within that margin. Signs are counted likewise. A percentage is null where the mean size is within the margin. Agreement between methods doesn't show that they're right.", "quantities": [{"quantity": "pKa, with 12 outer waters", "methods_and_checks": ["Single points in def2-TZVPD and SMD water, with any CCSD(T) in a local approximation (DLPNO) and near its basis limit, on B3LYP-D4's structures and vibrations of the lowest forms that a learned potential proposed, at 25 °C. Any CCSD(T) has ωB97M-V's outer waters. All methods share their arrangements, which scatter by about 6 kJ/mol a solute, so small differences between members may be chance. Against 183 pKa values of complexes and oxoacids that were measured, or follow from measured constants, ωB97M-V's values with 12 outer waters were 1.6 powers of ten off on average (26% of their mean size), with a mean error of −0.3. The other methods' average misses were: PBE0-D3(BJ) 2.2, r²SCAN-D4 2.6, CCSD(T) 2.1 (on 81). Between like-charged cases that differ only in the ion or the ligand, the 1548 changes were off by 55% of their measured mean size, and 90% of the 1221 of a power of ten or more had the right sign. Within one oxidation state, the 563 changes were off by 80% of their measured mean size, and 85% of the 362 of a power of ten or more had the right sign. The check of ωB97M-V, whose marks were 2 powers of ten, 50% and 85%, was missed. "], "members": [{"member": "q = +2", "note": "[Hf(H₃SiO₄)(OH)(H₂O)₅]²⁺ ⇌ [Hf(H₃SiO₄)(OH)₂(H₂O)₃]⁺ + H₂O + H⁺. Its record lists a doubt.", "ωB97M-V": -0.1, "PBE0-D3(BJ)": -2.7, "r²SCAN-D4": -1.7, "CCSD(T)": -1.0}, {"member": "q = 0", "note": "[Hf(H₃SiO₄)(OH)₃(H₂O)₂] ⇌ [Hf(H₃SiO₄)(OH)₄(H₂O)]⁻ + H⁺.", "ωB97M-V": 5.2, "PBE0-D3(BJ)": 4.4, "r²SCAN-D4": 4.0, "CCSD(T)": 5.8}], "agreement": {"margin": 0.5, "all methods": {"on_each_member's_sign": {"agree": 1, "disagree": 0, "too_close_to_tell": 1}, "on_each_pair's_order": {"agree": 1, "disagree": 0}}, "PBE0-D3(BJ) against ωB97M-V": {"on_each_member's_sign": {"agree": 1, "disagree": 0, "too_close_to_tell": 1}, "on_each_pair's_order": {"agree": 1, "disagree": 0}, "mean_difference": -1.7, "mean_absolute_difference_as_percent_of_the_mean_size": 64.2, "mean_absolute_difference_in_changes_between_members_as_percent_of_their_mean_size": 34.0}, "r²SCAN-D4 against ωB97M-V": {"on_each_member's_sign": {"agree": 1, "disagree": 0, "too_close_to_tell": 1}, "on_each_pair's_order": {"agree": 1, "disagree": 0}, "mean_difference": -1.4, "mean_absolute_difference_as_percent_of_the_mean_size": 52.8, "mean_absolute_difference_in_changes_between_members_as_percent_of_their_mean_size": 7.5}, "CCSD(T) against ωB97M-V": {"on_each_member's_sign": {"agree": 1, "disagree": 0, "too_close_to_tell": 1}, "on_each_pair's_order": {"agree": 1, "disagree": 0}, "mean_difference": -0.15, "mean_absolute_difference_as_percent_of_the_mean_size": 28.3, "mean_absolute_difference_in_changes_between_members_as_percent_of_their_mean_size": 28.3}}}, {"quantity": "pKa, with no outer waters", "methods_and_checks": ["Single points in def2-TZVPD and SMD water, with any CCSD(T) in a local approximation (DLPNO) and near its basis limit, on B3LYP-D4's structures and vibrations of the lowest forms that a learned potential proposed, at 25 °C. Each species' form was chosen by ωB97M-V, allowing for outer waters, and so needn't be its lowest without them, or in another method. Against 184 pKa values of complexes and oxoacids that were measured, or follow from measured constants, ωB97M-V's values with no outer waters were 3.7 powers of ten off on average (61% of their mean size), with a mean error of −1.6. The other methods' average misses were: PBE0-D3(BJ) 3.7, r²SCAN-D4 3.6, LC-ωPBE-D3(BJ) 3.8, CCSD(T) 4.3 (on 98). Between like-charged cases that differ only in the ion or the ligand, the 1583 changes were off by 91% of their measured mean size, and 87% of the 1256 of a power of ten or more had the right sign. Within one oxidation state, the 564 changes were off by 118% of their measured mean size, and 85% of the 363 of a power of ten or more had the right sign. The check of ωB97M-V, whose marks were 2 powers of ten, 50% and 85%, was missed. "], "members": [{"member": "q = +2", "note": "[Hf(H₃SiO₄)(OH)(H₂O)₅]²⁺ ⇌ [Hf(H₃SiO₄)(OH)₂(H₂O)₃]⁺ + H₂O + H⁺. Its record lists a doubt.", "ωB97M-V": -4.0, "PBE0-D3(BJ)": -2.5, "r²SCAN-D4": -2.4, "LC-ωPBE-D3(BJ)": -2.1, "CCSD(T)": -3.2}, {"member": "q = 0", "note": "[Hf(H₃SiO₄)(OH)₃(H₂O)₂] ⇌ [Hf(H₃SiO₄)(OH)₄(H₂O)]⁻ + H⁺.", "ωB97M-V": 5.6, "PBE0-D3(BJ)": 8.8, "r²SCAN-D4": 7.4, "LC-ωPBE-D3(BJ)": 8.4, "CCSD(T)": 7.9}], "agreement": {"margin": 0.5, "all methods": {"on_each_member's_sign": {"agree": 2, "disagree": 0}, "on_each_pair's_order": {"agree": 1, "disagree": 0}}, "PBE0-D3(BJ) against ωB97M-V": {"on_each_member's_sign": {"agree": 2, "disagree": 0}, "on_each_pair's_order": {"agree": 1, "disagree": 0}, "mean_difference": 2.35, "mean_absolute_difference_as_percent_of_the_mean_size": 49.0, "mean_absolute_difference_in_changes_between_members_as_percent_of_their_mean_size": 17.7}, "r²SCAN-D4 against ωB97M-V": {"on_each_member's_sign": {"agree": 2, "disagree": 0}, "on_each_pair's_order": {"agree": 1, "disagree": 0}, "mean_difference": 1.7, "mean_absolute_difference_as_percent_of_the_mean_size": 35.4, "mean_absolute_difference_in_changes_between_members_as_percent_of_their_mean_size": 2.1}, "LC-ωPBE-D3(BJ) against ωB97M-V": {"on_each_member's_sign": {"agree": 2, "disagree": 0}, "on_each_pair's_order": {"agree": 1, "disagree": 0}, "mean_difference": 2.35, "mean_absolute_difference_as_percent_of_the_mean_size": 49.0, "mean_absolute_difference_in_changes_between_members_as_percent_of_their_mean_size": 9.4}, "CCSD(T) against ωB97M-V": {"on_each_member's_sign": {"agree": 2, "disagree": 0}, "on_each_pair's_order": {"agree": 1, "disagree": 0}, "mean_difference": 1.55, "mean_absolute_difference_as_percent_of_the_mean_size": 32.3, "mean_absolute_difference_in_changes_between_members_as_percent_of_their_mean_size": 15.6}}}]}